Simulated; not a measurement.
{"formula": "KTl2CdCl5", "space_group": "Immm", "property": "electric field gradients and quadrupole couplings", "method": {"name": "r²SCAN+rVV10", "program": "dft", "known_error": "In our tests on 74 crystals, 83 quadrupole couplings of various elements lay typically 10% from the measured ones, and within 25% four times in five, though small ones can be far off."}, "notes": ["The gradients are for atoms at rest. Vzz is the tensor's principal value of largest size. A coupling is the size of eQVzz/h, for the isotope's tabulated quadrupole moment Q (Stone, IAEA, INDC(NDS)-0833, 2021). A site's number counts its element's sites in the structure's order.", "Spin–orbit coupling is left out, which can move the gradients at and beside Tl. In our tests it moved some heavy elements' by next to nothing, and Bi's in Bi₂Se₃ by over half.", "We haven't compared a gradient at Tl with measurement, so the known error doesn't cover it.", "The remaining notes are on the crystal's structure and ground state.", "Without spin–orbit coupling, the gap in r²SCAN+rVV10 of a halide of Tl or Pb is typically about 10% too narrow.", "With spin–orbit coupling a gap in r²SCAN+rVV10 is usually too narrow, so it needn't be nearer the real one than the gap without."], "caution": "Some of these results are doubtful; see the notes after them.", "structure": {"cell": {"a": 5.019, "b": 7.239, "c": 15.16}, "sites": [["K", "2a", 0, 0, 0], ["Tl", "4j", 0.5, 0, 0.2931], ["Cd", "2c", 0.5, 0.5, 0], ["Cl", "2d", 0.5, 0, 0.5], ["Cl", "8l", 0, 0.2536, 0.3762]], "relaxed_in": "r²SCAN+rVV10", "starting_structure": "a calculated one from the Alexandria database"}, "values": {"sites": {"K": {"Vzz_1e21_V_per_m2": 0.71, "asymmetry": 0.96, "isotope": "39K", "quadrupole_coupling_size_MHz": 1.03, "highest_NQR_line_MHz": 0.588}, "Tl": {"Vzz_1e21_V_per_m2": -7.64, "asymmetry": 0.27}, "Cd": {"Vzz_1e21_V_per_m2": 0.83, "asymmetry": 0.61}, "Cl1": {"Vzz_1e21_V_per_m2": 9.7, "asymmetry": 0.2, "Vzz_axis": "along a (towards a neighbouring Cd)", "isotope": "35Cl", "quadrupole_coupling_size_MHz": 19.2, "highest_NQR_line_MHz": 9.65}, "Cl2": {"Vzz_1e21_V_per_m2": 5.65, "asymmetry": 0.39, "Vzz_axis": "towards a neighbouring Cd", "isotope": "35Cl", "quadrupole_coupling_size_MHz": 11.2, "highest_NQR_line_MHz": 5.72}}}, "ground_state": {"method": "r²SCAN+rVV10", "program": "dft", "energy_above_hull_meV_per_atom": 69, "magnetic_order": "none"}, "notes_on_the_results": {"notes": ["By Löwdin's projections, Cl1's p orbital along the axis of Vzz holds 1.82 electrons, and the two across it 1.90 each on average; Cl2's p orbital along the axis of Vzz holds 1.81 electrons, and the two across it 1.90 each on average. These counts move charge from anions to cations, so they compare only between sites with like neighbours, and to about 0.03 electron. In our tests an imbalance of under 0.2 electron followed the gradient poorly.", "Where the asymmetry is near 1, Vzz's sign and axis say little."]}, "run_times": {"this_property": ["r²SCAN+rVV10 single point with electric field gradients (9 atoms, 135 k-points): 29 s on 4 vCPUs (Intel Xeon).", "r²SCAN+rVV10 single point (9 atoms, 135 k-points): 35 s on 4 vCPUs (Intel Xeon).", "Together these used 4.3 vCPU-minutes."]}}